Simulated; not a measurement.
{"material": "amorphous Ge₃₂Se₆₈", "family": "selector and phase-change alloys", "design": {"base": "Se", "second": "Ge", "second_percent": 32, "third": null, "third_percent": 0, "fourth": null, "fourth_percent": 0}, "nominal_atomic_percent": {"Ge": 32.0, "Se": 68.0}, "method": "A learned potential (a NEP) cooled 6 melts of about 100 atoms (starting temperature 1200 K) at 0.7 K/ps, under 0.3 GPa, and another, PET-MAD, annealed them. r²SCAN+rVV10 then relaxed each glass's atoms and volume at 0 K. The melts were cooled under a load, which was chosen to bring six trial glasses near their measured densities. So fast a quench leaves more disorder than a real glass has, and the composition may really crystallise or unmix. VASP then calculated the cells in r²SCAN+rVV10 at one k-point, without spin. A cell counts as relaxed if no force is over 0.15 eV/Å. A learned potential proposes how the ions follow a strain or a field, and directions in which it slides are pinned. That can leave one cell's modulus a fifth too high. The moduli are Voigt's averages, an upper bound. Neighbours are counted within 0.4 Å of the sum of their covalent radii but not across four-membered rings, and their means are over the atoms. The mean bond length averages each kind of bond's median. The formation energy is from the elements' crystals and molecules, whose runs had their own cutoff and k-meshes, with no correction. The electrons' responses are plain r²SCAN's. The spectrum is of independent electrons on a finer mesh, with the empty bands raised by HSE06's shift. Tauc's line is fitted where α is 100,000 to 400,000 per cm. The index is at 1550 nm, from that spectrum alone. The index leaves out the defects' absorption, below the Tauc gap or under 0.25 eV in r²SCAN. A nearly gapless cell's index can be a fifth from the others'.", "check_against_measurements": {"summary": "Against measurements on chalcogenide films and glasses, this method's mean error, and its root-mean-square error in a change, were: density 3% low and 4% (32 cases, and 1 with no value); Young's modulus 14% low and 20% (32 cases); index 7% high and 11% (18 cases); dielectric constant κ 4% high and 24% (8 cases, and 2 with no value); Tauc gap 22% low and 29% (27 cases). Over amorphous materials of all sorts, they were 1% high and 2% for 50 bond lengths, and 1% high and 13% for 53 coordination numbers. Between like materials the Tauc gap did no better than predicting no change. There were too few cases to judge dielectric constant κ. No formation energy or thermal conductivity was compared.", "properties": {"density": {"bar": "met", "least_change_taken_as_resolved": "10%"}, "Young's modulus": {"bar": "missed, with an error in a change of 20%, against a bar of 13% and 44% for predicting no change", "least_change_taken_as_resolved": "22%"}, "refractive index": {"bar": "missed, with an error in a change of 11%, against a bar of 3.5% and 22% for predicting no change", "least_change_taken_as_resolved": "13%"}, "mean bond length": {"bar": "missed, with an error in a change of 2.7% among films, against a bar of 2% and 22% for predicting no change", "least_change_taken_as_resolved": "4%"}, "mean coordination number": {"bar": "missed, with an error in a change of 13% (15% among films), against a bar of 10% and 69% for predicting no change", "least_change_taken_as_resolved": "17%"}}, "failed": {"Tauc gap, between like materials": "an error in a change of 29%, against a bar of 9% and 24% for predicting no change"}}, "remarks": ["Tauc's line is fitted to the cells' mean r²SCAN spectrum of independent electrons, raised by that much, where α is 100,000 to 400,000 cm⁻¹."], "density_g_per_cm3": {"mean": 4.142, "standard_error": 0.021, "cells": 6}, "youngs_modulus_gpa": {"mean": 15.626, "standard_error": 0.914, "cells": 6}, "refractive_index": {"mean": 2.484, "standard_error": 0.023, "cells": 4}, "static_dielectric_constant": {"mean": 8.468, "standard_error": 0.303, "cells": 4}, "tauc_gap_ev": {"mean": 1.36, "standard_error": 0.083, "cells": 4}, "mean_coordination": {"mean": 2.64, "standard_error": 0.0, "cells": 6}, "mean_bond_length_angstrom": {"mean": 2.38, "standard_error": 0.001, "cells": 6}, "formation_energy_ev_per_atom": {"mean": -0.193, "standard_error": 0.003, "cells": 6}, "reuss_lower_bound_on_youngs_modulus_gpa": 13.624, "neighbours": {"Ge": {"Ge": {"number": 0.031, "median_distance_angstrom": 2.526}, "Se": {"number": 3.922, "median_distance_angstrom": 2.38}}, "Se": {"Ge": {"number": 1.846, "median_distance_angstrom": 2.38}, "Se": {"number": 0.176, "median_distance_angstrom": 2.354}}}, "spectrum": {"note": "Near and below the gap it includes the defect states that so fast a quench leaves.", "photon_energy_ev": [0.4, 0.9, 1.4, 1.9, 2.4, 2.9, 3.4, 3.9, 4.4], "epsilon_2": [0.0, 0.272, 0.239, 0.681, 1.787, 3.67, 5.037, 4.929, 4.851]}, "notes_on_the_results": {"remarks": ["HSE06's highest filled and lowest empty levels at Γ, which may be a defect's, lie 1.79, 1.59, 0.72, 1.02 eV apart in the cells. It puts the six levels on each side of the gap 0.57 eV further apart, on average, than r²SCAN does.", "The cells' own indices are 2.425, 2.481, 2.537, 2.491, and those cells' mean density is 4.159 g/cm³."]}, "run_times": ["melt and quench on a learned NEP in LAMMPS, and an anneal on PET-MAD-S 1.6, 6 runs (100 atoms): 703 to 922 s each on 4 vCPUs (Intel Xeon).", "r²SCAN+rVV10 relaxation in VASP, 6 runs (100 atoms): 355 to 1,779 s each on 16 vCPUs (AMD EPYC, Intel Xeon).", "r²SCAN response to a field in VASP, 4 runs (100 atoms): 1,090 to 2,233 s each on 16 vCPUs (AMD EPYC, Intel Xeon).", "r²SCAN+rVV10 force constants in VASP, 4 runs (100 atoms): 424 to 701 s each on 16 vCPUs (AMD EPYC, Intel Xeon).", "r²SCAN+rVV10 elastic constants in VASP, 6 runs (100 atoms): 598 to 1,187 s each on 16 vCPUs (AMD EPYC, Intel Xeon).", "HSE06 levels in VASP, 4 runs (100 atoms): 159 to 283 s each on 16 vCPUs (AMD EPYC, Intel Xeon).", "r²SCAN optical spectrum in VASP, 4 runs (100 atoms): 436 to 588 s each on 16 vCPUs (AMD EPYC, Intel Xeon)."]}